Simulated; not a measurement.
{"material": "YGa₆ on Si(001)", "family": "metallic compounds on silicon and germanium", "design": {"semiconductor": "Si", "face": "(001)", "contact": "YGa6"}, "name": "YGa₆ on Si(001)", "semiconductor": "Si", "semiconductor_face": "(001)", "contact": "YGa6", "contact_structure": "relaxed from COD 1523759", "contact_space_group": "P4/nbm", "spin": "none, so any magnetic order is left out", "terminating_element": null, "segregated_element": null, "method": "Periodic cells of alternating semiconductor and contact, each with two interfaces and its own orientation of the contact, which takes the strain. The learned potential PET-MAD chose each cell's endings and arrangement. Our DFT code then relaxed all but the semiconductor's middle in r²SCAN (PAW, 480 eV). A barrier joins r²SCAN's Fermi level to the bulk's HSE06 band edges through the electrostatic potential in that middle, with spin–orbit coupling in the valence edge. It and the interface energy are means of the cell's two interfaces. The interface energy is against the bulk semiconductor and the strained contact, whose strain energy is the learned potential's, at the chemical potentials given, and against the pure element for any added atoms. A relaxation has settled once its forces are under 0.12 eV/Å and the next step promises under 0.03 eV, or once they are under 0.35 eV/Å and two steps have gained under 0.03 eV.", "check_against_measurements": {"summary": "This method failed its comparison with measurements on such contacts. Against published barriers of 12 compound contacts on Si and Ge, half of them sputtered nitrides and most with one reading, it was 0.30 eV off (root mean square). The difference between two contacts was 0.36 eV off, which is worse than the 0.26 eV of predicting none, and had the right sign in only 7 of 18 pairs that differ by 0.2 eV or more. Three of the nitrides, including the worst miss, had an amorphous layer at the interface, which the calculation lacks, but it fails without them too. SiGe and interface energies are unchecked. So these values are this method's, and aren't known to be a real contact's.", "properties": {}}, "notes": ["every interface is clean and at 0 K; the search lets the outer 3 to 4 Å of each crystal mix, which for a reactive metal can take up most or all of the contact, as that may be only 11 Å thick", "the search is short and can miss the lowest arrangement, and the barriers have no image lowering or band bending", "the k-mesh is shifted to leave out the zone's centre, so states at a band's very edge aren't sampled; a negative barrier means that the Fermi level lies in the band, and its size is rough", "VASP supplied the band edges' small steps from the k-mesh to the true extrema, and the spin–orbit shift"], "caution": "Some of these results are doubtful; see the notes after them.", "electron_barrier_eV": 0.18, "hole_barrier_eV": 0.94, "hse06_band_gap_eV": 1.12, "interface_energy_J_per_m2": 0.54, "values_are": "means over the cells", "cells_without_a_result": 0, "barrier_standard_error_eV": 0.1, "barrier_standard_error_is": "from the 0.14 eV by which such a contact's cells usually scatter", "chemical_potentials_against_the_elements_eV": {"Si": 0.0, "Y": -1.23, "Ga": -0.2}, "cells": [{"contact_face": "(100)", "contact_strains_percent": [2.5, -2.7], "area_angstrom2": 88.8, "formula": "Ga52Si108Y14", "electron_barrier_eV": 0.23, "hole_barrier_eV": 0.89, "interface_energy_J_per_m2": 0.38, "k_mesh": [4, 2, 1], "largest_force_eV_per_angstrom": 0.058, "relaxation_settled": true, "thickest_mixed_layer_angstrom": 0.0, "contact_atoms": 66, "contact_atoms_over_3.6_angstrom_from_the_semiconductors": 45, "structure_from_the_learned_potential": {"lattice_angstrom": [[7.693, 0.0, 0.0], [0.0, 11.539, 0.0], [-1.942, 5.111, 39.349]], "species": ["Ga", "Ga", "Ga", "Ga", "Y", "Y", "Ga", "Ga", "Ga", "Ga", "Ga", "Ga", "Ga", "Ga", "Ga", "Y", "Ga", "Y", "Ga", "Ga", "Y", "Y", "Si", "Si", "Si", "Si", "Si", "Si", "Si", "Si", "Si", "Si", "Si", "Si", "Si", "Si", "Si", "Si", "Si", "Si", "Si", "Si", "Si", "Si", "Si", "Si", "Si", "Si", "Si", "Si", "Si", "Si", "Si", "Si", "Si", "Si", "Si", "Si", "Si", "Si", "Si", "Si", "Si", "Si", "Si", "Si", "Si", "Si", "Si", "Si", "Si", "Si", "Si", "Si", "Si", "Si", "Si", "Si", "Si", "Si", "Si", "Si", "Si", "Si", "Si", "Si", "Si", "Si", "Si", "Si", "Si", "Si", "Si", "Si", "Si", "Si", "Si", "Si", "Si", "Si", "Si", "Si", "Si", "Si", "Si", "Si", "Si", "Si", "Si", "Si", "Si", "Si", "Si", "Si", "Si", "Si", "Si", "Si", "Si", "Si", "Si", "Si", "Si", "Si", "Si", "Si", "Si", "Si", "Si", "Si", "Y", "Y", "Ga", "Ga", "Ga", "Ga", "Y", "Y", "Ga", "Ga", "Ga", "Ga", "Ga", "Ga", "Ga", "Ga", "Y", "Y", "Ga", "Ga", "Ga", "Ga", "Ga", "Ga", "Ga", "Ga", "Ga", "Ga", "Ga", "Ga", "Ga", "Ga", "Ga", "Ga", "Y", "Y", "Ga", "Ga", "Ga", "Ga", "Ga", "Ga", "Ga", "Ga"], "cartesian_positions_angstrom": [[3.008, 4.222, -15.427], [3.039, 9.959, -15.256], [0.614, 4.196, -15.533], [0.612, 10.029, -15.346], [1.899, 7.072, -15.316], [1.92, 1.321, -15.313], [6.978, 2.526, -14.226], [7.034, 8.328, -14.01], [4.47, 2.648, -14.1], [4.498, 8.316, -13.994], [4.468, 5.529, -13.743], [4.465, 11.287, -13.604], [7.032, 5.551, -13.738], [6.958, 11.199, -13.43], [0.602, 1.526, -12.321], [1.893, 4.282, -12.546], [3.138, 1.483, -12.313], [1.88, 9.952, -12.343], [3.149, 7.164, -12.153], [0.684, 7.153, -12.154], [5.785, 3.448, -11.498], [5.774, 8.233, -11.216], [0.04, 5.562, -10.39], [3.83, 5.565, -10.41], [7.659, 10.285, -10.078], [3.876, 10.282, -10.108], [3.829, 1.161, -10.036], [0.033, 1.163, -10.019], [5.776, 5.797, -9.024], [1.939, 5.717, -8.945], [5.773, 1.884, -8.852], [1.93, 9.714, -8.832], [1.934, 1.793, -8.77], [5.761, 9.758, -8.718], [1.928, 7.682, -7.596], [5.773, 3.884, -7.568], [5.772, 7.699, -7.544], [1.93, 3.819, -7.543], [1.923, 11.515, -7.34], [5.765, 0.077, -7.334], [3.838, 0.004, -6.041], [3.849, 3.844, -6.16], [3.83, 7.689, -6.168], [0.006, 0.004, -6.044], [0.007, 3.845, -6.163], [0.023, 7.689, -6.171], [3.846, 1.923, -4.76], [3.846, 5.77, -4.76], [3.846, 9.616, -4.76], [0.0, 1.923, -4.76], [0.0, 5.77, -4.76], [0.0, 9.616, -4.76], [5.77, 9.616, -3.4], [5.77, 1.923, -3.4], [5.77, 5.77, -3.4], [1.923, 9.616, -3.4], [1.923, 1.923, -3.4], [1.923, 5.77, -3.4], [5.77, 11.539, -2.04], [5.77, 3.846, -2.04], [5.77, 7.693, -2.04], [1.923, 11.539, -2.04], [1.923, 3.846, -2.04], [1.923, 7.693, -2.04], [0.0, 7.693, -0.68], [0.0, 0.0, -0.68], [0.0, 3.846, -0.68], [3.846, 7.693, -0.68], [3.846, 0.0, -0.68], [3.846, 3.846, -0.68], [0.0, 9.616, 0.68], [0.0, 1.923, 0.68], [0.0, 5.77, 0.68], [3.846, 9.616, 0.68], [3.846, 1.923, 0.68], [3.846, 5.77, 0.68], [1.923, 5.77, 2.04], [1.923, 9.616, 2.04], [1.923, 1.923, 2.04], [5.77, 5.77, 2.04], [5.77, 9.616, 2.04], [5.77, 1.923, 2.04], [1.923, 7.693, 3.4], [1.923, 11.539, 3.4], [1.923, 3.846, 3.4], [5.77, 7.693, 3.4], [5.77, 11.539, 3.4], [5.77, 3.846, 3.4], [3.846, 3.846, 4.76], [3.846, 7.693, 4.76], [3.846, 0.0, 4.76], [0.0, 3.846, 4.76], [0.0, 7.693, 4.76], [0.0, 0.0, 4.76], [3.845, 5.753, 6.103], [3.845, 9.637, 6.11], [3.846, 1.922, 6.151], [7.69, 5.748, 6.108], [7.69, 9.632, 6.118], [7.692, 1.924, 6.151], [1.925, 5.719, 7.452], [5.762, 5.719, 7.457], [1.929, 9.661, 7.467], [5.758, 9.662, 7.471], [1.923, 1.918, 7.534], [5.768, 1.916, 7.538], [1.91, 7.682, 8.706], [5.768, 7.683, 8.713], [1.923, 3.846, 8.908], [5.768, 3.843, 8.913], [1.903, 0.002, 8.924], [5.786, 0.002, 8.933], [3.835, 7.614, 10.013], [7.688, 7.709, 10.018], [3.84, 11.523, 10.295], [0.002, 3.88, 10.283], [3.843, 3.815, 10.315], [0.003, 0.006, 10.341], [3.825, 9.45, 11.432], [7.696, 5.916, 11.484], [7.689, 9.494, 11.534], [3.845, 5.83, 11.564], [0.01, 1.977, 11.684], [3.842, 1.893, 11.76], [5.796, 6.542, 12.74], [1.897, 6.534, 12.756], [5.728, 8.958, 12.795], [1.937, 8.949, 12.824], [5.799, 2.126, 13.119], [1.9, 2.123, 13.154], [3.826, 11.002, 13.925], [3.85, 4.259, 14.193], [6.425, 0.527, 14.877], [1.191, 0.509, 14.877], [1.201, 6.209, 15.036], [6.362, 6.162, 15.04], [7.629, 9.262, 15.069], [7.636, 3.401, 15.263], [2.533, 7.972, 16.281], [5.028, 7.985, 16.209], [5.085, 2.169, 16.424], [2.526, 2.159, 16.433], [2.541, 10.862, 16.685], [5.077, 10.905, 16.737], [2.526, 5.013, 16.796], [5.042, 5.12, 16.924], [7.657, 6.352, 18.037], [7.642, 0.61, 18.025], [1.074, 9.23, 17.976], [1.038, 3.443, 18.129], [6.339, 9.209, 18.091], [6.327, 3.476, 18.302], [4.876, 7.115, 18.922], [4.854, 1.383, 19.003], [2.551, 10.693, 19.497], [2.564, 4.918, 19.568], [2.544, 7.781, 19.406], [2.545, 2.037, 19.512], [4.947, 10.215, 19.976], [4.895, 4.357, 20.23], [6.338, 0.643, 20.988], [6.293, 6.395, 21.012], [1.092, 0.613, 21.034], [1.071, 6.383, 21.035], [7.672, 9.276, 20.962], [7.681, 3.516, 21.108], [4.938, 8.374, 21.918], [5.005, 2.51, 22.16], [2.558, 7.94, 22.417], [2.568, 2.185, 22.476], [2.547, 10.853, 22.635], [2.543, 5.08, 22.726], [4.929, 11.299, 22.95], [4.912, 5.635, 23.126]]}, "structure_relaxed_in_r2scan": {"lattice_angstrom": [[7.693, 0.0, 0.0], [0.0, 11.539, 0.0], [-1.951, 5.13, 39.307]], "species": ["Ga", "Ga", "Ga", "Ga", "Y", "Y", "Ga", "Ga", "Ga", "Ga", "Ga", "Ga", "Ga", "Ga", "Ga", "Y", "Ga", "Y", "Ga", "Ga", "Y", "Y", "Si", "Si", "Si", "Si", "Si", "Si", "Si", "Si", "Si", "Si", "Si", "Si", "Si", "Si", "Si", "Si", "Si", "Si", "Si", "Si", "Si", "Si", "Si", "Si", "Si", "Si", "Si", "Si", "Si", "Si", "Si", "Si", "Si", "Si", "Si", "Si", "Si", "Si", "Si", "Si", "Si", "Si", "Si", "Si", "Si", "Si", "Si", "Si", "Si", "Si", "Si", "Si", "Si", "Si", "Si", "Si", "Si", "Si", "Si", "Si", "Si", "Si", "Si", "Si", "Si", "Si", "Si", "Si", "Si", "Si", "Si", "Si", "Si", "Si", "Si", "Si", "Si", "Si", "Si", "Si", "Si", "Si", "Si", "Si", "Si", "Si", "Si", "Si", "Si", "Si", "Si", "Si", "Si", "Si", "Si", "Si", "Si", "Si", "Si", "Si", "Si", "Si", "Si", "Si", "Si", "Si", "Si", "Si", "Y", "Y", "Ga", "Ga", "Ga", "Ga", "Y", "Y", "Ga", "Ga", "Ga", "Ga", "Ga", "Ga", "Ga", "Ga", "Y", "Y", "Ga", "Ga", "Ga", "Ga", "Ga", "Ga", "Ga", "Ga", "Ga", "Ga", "Ga", "Ga", "Ga", "Ga", "Ga", "Ga", "Y", "Y", "Ga", "Ga", "Ga", "Ga", "Ga", "Ga", "Ga", "Ga"], "cartesian_positions_angstrom": [[3.011, 4.192, -15.439], [3.043, 9.945, -15.252], [0.618, 4.179, -15.5], [0.607, 9.991, -15.316], [1.918, 7.033, -15.291], [1.926, 1.322, -15.318], [6.995, 2.524, -14.172], [7.036, 8.259, -14.032], [4.472, 2.691, -14.06], [4.502, 8.302, -14.009], [4.462, 5.51, -13.804], [4.486, 11.264, -13.626], [7.027, 5.494, -13.703], [6.954, 11.136, -13.385], [0.619, 1.465, -12.339], [1.881, 4.228, -12.569], [3.145, 1.435, -12.357], [1.888, 9.937, -12.361], [3.151, 7.138, -12.199], [0.681, 7.165, -12.159], [5.787, 3.433, -11.476], [5.771, 8.345, -11.279], [0.066, 5.542, -10.401], [3.788, 5.535, -10.42], [7.671, 10.301, -10.078], [3.858, 10.292, -10.103], [3.809, 1.165, -10.046], [0.036, 1.171, -10.022], [5.769, 5.799, -9.065], [1.931, 5.74, -8.933], [5.764, 1.864, -8.838], [1.924, 9.712, -8.819], [1.929, 1.818, -8.772], [5.763, 9.756, -8.726], [1.925, 7.691, -7.575], [5.769, 3.893, -7.576], [5.769, 7.691, -7.558], [1.927, 3.839, -7.537], [1.926, 11.522, -7.348], [5.767, 0.062, -7.338], [3.837, 0.004, -6.042], [3.849, 3.849, -6.161], [3.836, 7.691, -6.169], [0.009, 0.004, -6.047], [0.001, 3.848, -6.164], [0.012, 7.691, -6.171], [3.846, 1.923, -4.76], [3.846, 5.77, -4.76], [3.846, 9.616, -4.76], [0.0, 1.923, -4.76], [0.0, 5.77, -4.76], [0.0, 9.616, -4.76], [5.77, 9.616, -3.4], [5.77, 1.923, -3.4], [5.77, 5.77, -3.4], [1.923, 9.616, -3.4], [1.923, 1.923, -3.4], [1.923, 5.77, -3.4], [5.77, 11.539, -2.04], [5.77, 3.846, -2.04], [5.77, 7.693, -2.04], [1.923, 11.539, -2.04], [1.923, 3.846, -2.04], [1.923, 7.693, -2.04], [0.0, 7.693, -0.68], [0.0, 0.0, -0.68], [0.0, 3.846, -0.68], [3.846, 7.693, -0.68], [3.846, 0.0, -0.68], [3.846, 3.846, -0.68], [0.0, 9.616, 0.68], [0.0, 1.923, 0.68], [0.0, 5.77, 0.68], [3.846, 9.616, 0.68], [3.846, 1.923, 0.68], [3.846, 5.77, 0.68], [1.923, 5.77, 2.04], [1.923, 9.616, 2.04], [1.923, 1.923, 2.04], [5.77, 5.77, 2.04], [5.77, 9.616, 2.04], [5.77, 1.923, 2.04], [1.923, 7.693, 3.4], [1.923, 11.539, 3.4], [1.923, 3.846, 3.4], [5.77, 7.693, 3.4], [5.77, 11.539, 3.4], [5.77, 3.846, 3.4], [3.846, 3.846, 4.76], [3.846, 7.693, 4.76], [3.846, 0.0, 4.76], [0.0, 3.846, 4.76], [0.0, 7.693, 4.76], [0.0, 0.0, 4.76], [3.846, 5.752, 6.104], [3.846, 9.635, 6.107], [3.845, 1.921, 6.149], [7.69, 5.746, 6.114], [7.69, 9.633, 6.124], [7.69, 1.923, 6.151], [1.929, 5.713, 7.458], [5.759, 5.713, 7.464], [1.934, 9.661, 7.47], [5.754, 9.66, 7.477], [1.923, 1.917, 7.535], [5.764, 1.916, 7.538], [1.914, 7.68, 8.709], [5.769, 7.679, 8.719], [1.924, 3.838, 8.915], [5.762, 3.836, 8.921], [1.91, 0.0, 8.925], [5.775, 0.001, 8.932], [3.836, 7.629, 10.024], [7.692, 7.703, 10.022], [3.839, 11.532, 10.312], [-0.001, 3.855, 10.284], [3.838, 3.798, 10.33], [-0.0, -0.006, 10.322], [3.83, 9.453, 11.447], [7.69, 5.891, 11.484], [7.685, 9.495, 11.522], [3.832, 5.847, 11.555], [0.003, 1.948, 11.676], [3.838, 1.888, 11.813], [5.798, 6.531, 12.74], [1.874, 6.521, 12.772], [5.745, 8.936, 12.796], [1.918, 8.931, 12.821], [5.828, 2.142, 13.138], [1.858, 2.141, 13.172], [3.822, 10.868, 14.005], [3.848, 4.265, 14.178], [6.422, 0.516, 14.896], [1.199, 0.537, 14.939], [1.22, 6.257, 15.092], [6.385, 6.216, 15.052], [7.635, 9.278, 15.099], [7.622, 3.451, 15.299], [2.565, 8.031, 16.266], [5.041, 8.008, 16.215], [5.075, 2.213, 16.403], [2.517, 2.169, 16.538], [2.553, 10.876, 16.716], [5.088, 10.963, 16.768], [2.534, 4.968, 16.773], [5.067, 5.109, 16.867], [7.665, 6.346, 18.047], [7.665, 0.642, 18.012], [1.092, 9.23, 17.984], [1.046, 3.467, 18.163], [6.346, 9.244, 18.076], [6.334, 3.487, 18.272], [4.873, 7.156, 18.896], [4.862, 1.43, 18.987], [2.562, 10.705, 19.509], [2.584, 4.965, 19.525], [2.554, 7.824, 19.458], [2.559, 2.082, 19.551], [4.953, 10.215, 19.98], [4.91, 4.383, 20.194], [6.33, 0.643, 20.977], [6.294, 6.393, 21.0], [1.09, 0.617, 21.018], [1.074, 6.383, 21.018], [7.651, 9.286, 20.96], [7.658, 3.513, 21.086], [4.949, 8.353, 21.916], [5.0, 2.522, 22.127], [2.562, 7.926, 22.41], [2.564, 2.184, 22.447], [2.553, 10.835, 22.594], [2.543, 5.061, 22.666], [4.935, 11.27, 22.935], [4.901, 5.61, 23.135]]}}, {"contact_face": "(001)", "contact_strains_percent": [2.5, 2.5], "area_angstrom2": 74.0, "formula": "Ga47Si80Y14", "electron_barrier_eV": 0.14, "hole_barrier_eV": 0.98, "interface_energy_J_per_m2": 0.71, "rough_electron_barriers_at_the_semiconductors_upper_and_lower_faces_from_the_field_in_its_middle_eV": [0.2, 0.07], "k_mesh": [4, 4, 1], "largest_force_eV_per_angstrom": 0.097, "relaxation_settled": true, "thickest_mixed_layer_angstrom": 1.9, "contact_atoms": 61, "contact_atoms_over_3.6_angstrom_from_the_semiconductors": 42, "structure_from_the_learned_potential": {"lattice_angstrom": [[3.846, 7.693, 0.0], [-7.693, 3.846, 0.0], [4.3, 0.716, 38.267]], "species": ["Ga", "Ga", "Ga", "Ga", "Ga", "Ga", "Ga", "Y", "Ga", "Ga", "Ga", "Ga", "Ga", "Y", "Y", "Y", "Y", "Si", "Si", "Si", "Si", "Si", "Si", "Si", "Si", "Si", "Si", "Si", "Si", "Si", "Si", "Si", "Si", "Si", "Si", "Si", "Si", "Si", "Si", "Si", "Si", "Si", "Si", "Si", "Si", "Si", "Si", "Si", "Si", "Si", "Si", "Si", "Si", "Si", "Si", "Si", "Si", "Si", "Si", "Si", "Si", "Si", "Si", "Si", "Si", "Si", "Si", "Si", "Si", "Si", "Si", "Si", "Si", "Si", "Si", "Si", "Si", "Si", "Si", "Si", "Si", "Si", "Si", "Si", "Si", "Si", "Si", "Si", "Si", "Si", "Si", "Si", "Si", "Si", "Si", "Ga", "Si", "Y", "Y", "Ga", "Si", "Ga", "Ga", "Ga", "Ga", "Y", "Ga", "Ga", "Ga", "Y", "Ga", "Y", "Ga", "Ga", "Ga", "Ga", "Ga", "Ga", "Ga", "Ga", "Ga", "Ga", "Ga", "Ga", "Ga", "Y", "Y", "Y", "Y", "Ga", "Ga", "Ga", "Ga", "Ga", "Ga", "Ga", "Ga", "Ga", "Ga", "Ga", "Ga"], "cartesian_positions_angstrom": [[-2.681, 4.348, -14.287], [-5.955, 5.56, -13.987], [-2.345, 10.425, -14.131], [3.08, 7.616, -14.162], [-1.591, 6.786, -14.35], [-0.038, 4.128, -14.118], [-4.606, 8.46, -14.2], [0.365, 9.128, -14.055], [1.029, 6.276, -13.326], [-3.792, 6.036, -12.702], [-0.436, 1.978, -12.69], [-2.789, 8.53, -12.374], [-0.681, 7.452, -11.633], [-5.795, 3.874, -11.4], [1.818, 3.934, -11.607], [-1.963, 4.021, -11.401], [2.09, 7.678, -11.012], [-3.823, 1.958, -10.422], [-3.877, 5.87, -10.216], [0.034, 2.038, -10.194], [-3.768, 9.493, -10.27], [-0.024, 5.682, -10.116], [-1.853, 9.586, -8.908], [-1.956, 2.004, -8.861], [-5.752, 5.78, -8.819], [-1.965, 5.788, -8.801], [1.981, 5.718, -8.808], [1.944, 7.715, -7.519], [-1.899, 7.719, -7.483], [-5.768, 3.813, -7.512], [-1.963, 3.875, -7.441], [-5.767, 7.678, -7.431], [0.018, 7.692, -6.135], [-3.878, 3.842, -6.108], [-3.824, 7.7, -6.115], [-7.68, 3.848, -6.141], [-0.016, 3.847, -6.11], [0.0, 9.616, -4.76], [-3.846, 5.77, -4.76], [-3.846, 9.616, -4.76], [0.0, 1.923, -4.76], [0.0, 5.77, -4.76], [1.923, 5.77, -3.4], [-1.923, 1.923, -3.4], [-1.923, 5.77, -3.4], [-1.923, 9.616, -3.4], [-5.77, 5.77, -3.4], [1.923, 7.693, -2.04], [-1.923, 3.846, -2.04], [-1.923, 7.693, -2.04], [-5.77, 3.846, -2.04], [-5.77, 7.693, -2.04], [-3.846, 7.693, -0.68], [-7.693, 3.846, -0.68], [0.0, 3.846, -0.68], [0.0, 7.693, -0.68], [-3.846, 3.846, -0.68], [-3.846, 9.616, 0.68], [0.0, 1.923, 0.68], [0.0, 5.77, 0.68], [0.0, 9.616, 0.68], [-3.846, 5.77, 0.68], [-1.923, 5.77, 2.04], [-1.923, 9.616, 2.04], [-5.77, 5.77, 2.04], [1.923, 5.77, 2.04], [-1.923, 1.923, 2.04], [-1.923, 7.693, 3.4], [-5.77, 3.846, 3.4], [-5.77, 7.693, 3.4], [1.923, 7.693, 3.4], [-1.923, 3.846, 3.4], [0.0, 3.846, 4.76], [0.0, 7.693, 4.76], [-3.846, 3.846, 4.76], [-3.846, 7.693, 4.76], [-3.846, 11.539, 4.76], [-0.076, 5.752, 6.101], [0.078, 9.626, 6.113], [-3.901, 5.77, 6.137], [-3.811, 9.608, 6.092], [0.004, 1.939, 6.169], [1.896, 5.738, 7.34], [-1.841, 9.639, 7.422], [-2.006, 5.731, 7.502], [-5.787, 5.78, 7.584], [-1.895, 1.962, 7.575], [1.957, 7.598, 8.725], [-1.842, 7.718, 8.758], [1.943, 3.945, 8.87], [-5.738, 3.79, 8.892], [-1.984, 3.883, 9.004], [-3.859, 10.802, 9.979], [0.119, 7.226, 10.076], [-3.762, 8.323, 10.044], [0.037, 4.522, 10.292], [-3.937, 3.712, 10.412], [-2.219, 6.058, 11.338], [-5.963, 5.994, 11.444], [-0.476, 9.337, 11.817], [3.453, 7.581, 12.195], [0.983, 7.355, 12.539], [-3.004, 9.108, 12.363], [0.147, 4.914, 12.918], [-4.152, 4.094, 13.021], [-1.686, 2.2, 13.75], [-3.963, 6.997, 13.466], [-6.574, 4.539, 14.026], [-2.084, 5.055, 14.332], [2.743, 5.968, 14.644], [1.318, 3.237, 14.424], [-1.193, 7.93, 14.573], [-5.806, 2.876, 15.665], [-3.192, 8.786, 17.004], [-1.29, 3.641, 16.445], [-1.261, 0.815, 16.376], [-3.637, 6.505, 16.001], [-6.226, 7.745, 16.874], [-3.638, 1.978, 16.712], [0.15, 6.09, 16.367], [-5.195, 4.844, 17.028], [0.437, 1.893, 18.221], [-1.096, 7.662, 17.89], [2.461, 6.24, 17.824], [-3.075, 4.062, 18.194], [-4.278, 6.848, 19.187], [-2.251, 1.147, 19.392], [-0.305, 4.862, 19.21], [-5.951, 2.867, 19.307], [0.71, 1.669, 20.739], [-1.231, 7.629, 20.342], [2.648, 6.069, 20.338], [-3.164, 4.174, 20.625], [1.022, 7.2, 21.974], [-4.501, 5.902, 22.017], [1.379, 4.113, 21.617], [-4.144, 1.988, 21.675], [-6.46, 3.441, 22.271], [-1.257, 5.637, 21.956], [-3.292, 8.454, 21.655], [-1.249, 2.863, 21.807]]}, "structure_relaxed_in_r2scan": {"lattice_angstrom": [[3.846, 7.693, 0.0], [-7.693, 3.846, 0.0], [4.323, 0.769, 38.307]], "species": ["Ga", "Ga", "Ga", "Ga", "Ga", "Ga", "Ga", "Y", "Ga", "Ga", "Ga", "Ga", "Ga", "Y", "Y", "Y", "Y", "Si", "Si", "Si", "Si", "Si", "Si", "Si", "Si", "Si", "Si", "Si", "Si", "Si", "Si", "Si", "Si", "Si", "Si", "Si", "Si", "Si", "Si", "Si", "Si", "Si", "Si", "Si", "Si", "Si", "Si", "Si", "Si", "Si", "Si", "Si", "Si", "Si", "Si", "Si", "Si", "Si", "Si", "Si", "Si", "Si", "Si", "Si", "Si", "Si", "Si", "Si", "Si", "Si", "Si", "Si", "Si", "Si", "Si", "Si", "Si", "Si", "Si", "Si", "Si", "Si", "Si", "Si", "Si", "Si", "Si", "Si", "Si", "Si", "Si", "Si", "Si", "Si", "Si", "Ga", "Si", "Y", "Y", "Ga", "Si", "Ga", "Ga", "Ga", "Ga", "Y", "Ga", "Ga", "Ga", "Y", "Ga", "Y", "Ga", "Ga", "Ga", "Ga", "Ga", "Ga", "Ga", "Ga", "Ga", "Ga", "Ga", "Ga", "Ga", "Y", "Y", "Y", "Y", "Ga", "Ga", "Ga", "Ga", "Ga", "Ga", "Ga", "Ga", "Ga", "Ga", "Ga", "Ga"], "cartesian_positions_angstrom": [[-2.674, 4.372, -14.336], [-5.942, 5.577, -13.985], [-2.32, 10.449, -14.121], [3.071, 7.596, -14.175], [-1.498, 6.724, -14.37], [-0.063, 4.131, -14.127], [-4.654, 8.49, -14.209], [0.387, 9.125, -14.093], [1.037, 6.257, -13.232], [-3.8, 6.006, -12.69], [-0.499, 1.981, -12.724], [-2.805, 8.509, -12.396], [-0.706, 7.555, -11.59], [-5.817, 3.895, -11.406], [1.814, 3.932, -11.589], [-1.962, 4.028, -11.412], [2.073, 7.692, -10.976], [-3.83, 2.01, -10.371], [-3.883, 5.885, -10.214], [0.027, 2.052, -10.231], [-3.75, 9.491, -10.272], [-0.018, 5.674, -10.164], [-1.857, 9.594, -8.881], [-1.947, 2.015, -8.861], [-5.768, 5.754, -8.831], [-1.953, 5.804, -8.818], [1.974, 5.705, -8.824], [1.946, 7.712, -7.524], [-1.897, 7.718, -7.478], [-5.771, 3.815, -7.488], [-1.965, 3.889, -7.45], [-5.768, 7.667, -7.448], [0.024, 7.691, -6.136], [-3.875, 3.843, -6.104], [-3.826, 7.698, -6.118], [-7.689, 3.845, -6.134], [-0.014, 3.847, -6.117], [0.0, 9.616, -4.76], [-3.846, 5.77, -4.76], [-3.846, 9.616, -4.76], [0.0, 1.923, -4.76], [0.0, 5.77, -4.76], [1.923, 5.77, -3.4], [-1.923, 1.923, -3.4], [-1.923, 5.77, -3.4], [-1.923, 9.616, -3.4], [-5.77, 5.77, -3.4], [1.923, 7.693, -2.04], [-1.923, 3.846, -2.04], [-1.923, 7.693, -2.04], [-5.77, 3.846, -2.04], [-5.77, 7.693, -2.04], [-3.846, 7.693, -0.68], [-7.693, 3.846, -0.68], [0.0, 3.846, -0.68], [0.0, 7.693, -0.68], [-3.846, 3.846, -0.68], [-3.846, 9.616, 0.68], [0.0, 1.923, 0.68], [0.0, 5.77, 0.68], [0.0, 9.616, 0.68], [-3.846, 5.77, 0.68], [-1.923, 5.77, 2.04], [-1.923, 9.616, 2.04], [-5.77, 5.77, 2.04], [1.923, 5.77, 2.04], [-1.923, 1.923, 2.04], [-1.923, 7.693, 3.4], [-5.77, 3.846, 3.4], [-5.77, 7.693, 3.4], [1.923, 7.693, 3.4], [-1.923, 3.846, 3.4], [0.0, 3.846, 4.76], [0.0, 7.693, 4.76], [-3.846, 3.846, 4.76], [-3.846, 7.693, 4.76], [-3.846, 11.539, 4.76], [-0.072, 5.753, 6.109], [0.07, 9.627, 6.108], [-3.893, 5.772, 6.132], [-3.809, 9.606, 6.09], [0.002, 1.94, 6.163], [1.908, 5.741, 7.341], [-1.846, 9.637, 7.424], [-2.007, 5.733, 7.512], [-5.784, 5.788, 7.563], [-1.903, 1.968, 7.56], [1.944, 7.61, 8.714], [-1.84, 7.726, 8.78], [1.941, 3.948, 8.865], [-5.747, 3.808, 8.87], [-1.995, 3.864, 9.011], [-3.873, 10.833, 9.974], [0.121, 7.161, 10.065], [-3.766, 8.365, 10.033], [0.037, 4.569, 10.256], [-3.974, 3.713, 10.408], [-2.262, 6.015, 11.316], [-6.027, 6.026, 11.52], [-0.513, 9.413, 11.896], [3.422, 7.622, 12.194], [0.948, 7.332, 12.468], [-3.06, 9.086, 12.338], [0.118, 4.887, 12.886], [-4.212, 4.063, 13.117], [-1.801, 2.144, 13.849], [-3.976, 6.926, 13.459], [-6.701, 4.543, 14.108], [-2.056, 5.057, 14.366], [2.713, 5.907, 14.62], [1.278, 3.22, 14.397], [-1.257, 7.937, 14.532], [-5.707, 2.901, 15.646], [-3.126, 8.818, 16.966], [-1.321, 3.58, 16.49], [-1.144, 0.73, 16.408], [-3.691, 6.574, 15.98], [-6.245, 7.727, 16.838], [-3.552, 1.926, 16.661], [0.012, 6.019, 16.296], [-5.149, 4.848, 17.059], [0.466, 1.901, 18.234], [-1.015, 7.69, 17.893], [2.474, 6.185, 17.816], [-3.061, 4.063, 18.233], [-4.268, 6.927, 19.176], [-2.197, 1.183, 19.422], [-0.269, 4.867, 19.214], [-5.875, 2.858, 19.309], [0.721, 1.688, 20.758], [-1.246, 7.633, 20.35], [2.664, 6.054, 20.296], [-3.128, 4.167, 20.65], [1.101, 7.178, 21.946], [-4.517, 5.924, 21.997], [1.348, 4.16, 21.639], [-4.106, 1.953, 21.689], [-6.392, 3.441, 22.315], [-1.217, 5.623, 21.992], [-3.317, 8.481, 21.675], [-1.237, 2.846, 21.868]]}}], "notes_on_the_results": {"notes": ["the chemical potentials given are in the middle of the range that the two crystals allow; the search could add or remove atoms at those, as if from a reservoir, and the interface energy includes what that gained; had the two crystals been their only source, with pure elements left over, the same cells would give about 1.2 J/m², or less if those elements reacted in turn", "at electron barriers under 0.11 eV the Fermi level is inside r²SCAN's own conduction band, whose electrons may hold the barrier up", "in 1 of its 2 cells the two crystals have mixed, so the interface isn't abrupt: the barrier there is that of the mixed layer found, and not of the contact's own crystal and face, and the interface energy includes the heat of that reaction, as far as this thin cell and short search let it go"]}, "run_times": ["structure search with the learned potential PET-MAD, 2 runs (141 to 174 atoms): 774 to 965 s each on 16 vCPUs (AMD EPYC).", "r²SCAN relaxation in our DFT code, 2 runs (141 to 174 atoms): 67 to 108 s each on 16 vCPUs (AMD EPYC).", "r²SCAN single point in our DFT code (174 atoms): 550 s on 16 vCPUs (AMD EPYC).", "r²SCAN single point in our DFT code (141 atoms): 112 s on 16 vCPUs (AMD EPYC)."]}